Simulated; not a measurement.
{"formula": "Pt3Si", "space_group": "C2/m", "property": "electric field gradients and quadrupole couplings", "method": {"name": "r²SCAN", "program": "dft", "known_error": "In our tests on 74 crystals, 83 quadrupole couplings of various elements lay typically 10% from the measured ones, and within 25% four times in five, though small ones can be far off."}, "notes": ["The gradients are for atoms at rest. Vzz is the tensor's principal value of largest size. A site's number counts its element's sites in the structure's order.", "Spin–orbit coupling is left out, which can move the gradients at and beside Pt. In our tests it moved some heavy elements' by next to nothing, and Bi's in Bi₂Se₃ by over half."], "caution": "Some of these results are doubtful; see the notes after them.", "structure": {"cell": {"a": 7.685, "b": 7.859, "c": 5.39, "beta": 132.98}, "sites": [["Pt", "4g", 0, 0.1827, 0], ["Pt", "4h", 0, 0.2741, 0.5], ["Pt", "4i", 0.2848, 0, 0.6418], ["Si", "4i", 0.2879, 0, 0.0793]], "relaxed_in": "r²SCAN", "starting_structure": "a calculated one from the Materials Project"}, "values": {"sites": {"Pt1": {"Vzz_1e21_V_per_m2": null}, "Pt2": {"Vzz_1e21_V_per_m2": null}, "Pt3": {"Vzz_1e21_V_per_m2": null}, "Si": {"Vzz_1e21_V_per_m2": -1.7, "asymmetry": 0.07, "Vzz_axis": "at 24° to its shortest bond (to Pt)"}}}, "ground_state": {"method": "r²SCAN", "program": "dft", "energy_above_hull_meV_per_atom": 72, "magnetic_order": "none"}, "notes_on_the_results": {"notes": ["In 10²¹ V/m², Vzz comes out as −12.6 (asymmetry 0.70) at Pt1, −12.9 (asymmetry 0.00) at Pt2 and −14.2 (asymmetry 0.72) at Pt3. That isn't given as a value, since it's what is left of large parts that cancel, on which our codes have disagreed.", "By Löwdin's projections, Si's p orbital along the axis of Vzz holds 0.95 electrons, and the two across it 0.90 each on average. These counts move charge from anions to cations, so they compare only between sites with like neighbours, and to about 0.03 electron. So small an imbalance says little about the gradient."]}, "run_times": {"this_property": ["r²SCAN single point with electric field gradients, 2 runs (8 atoms): 10 s (1,536 k-points) and 33 s (15×15×15 k-mesh) on 16 vCPUs.", "r²SCAN single point (8 atoms, 9×9×9 k-mesh): 13 s on 16 vCPUs (Intel Xeon).", "Together these used 15 vCPU-minutes."]}}